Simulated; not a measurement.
{"series": "Responses to fields and strains: GaN with n Sc on cation sites, in a cell of 48 formula units, with the dopants in quasi-random arrangement 2, stress-free", "what_changes": "the number n", "about": "These values are gathered from the members' own records, and the series may have further members that aren't given here. A pair of members is compared in the methods that have both. The methods disagree on it if two put it in opposite orders, each by more than any stated margin, and it's otherwise too close to tell if one is within that margin. Signs are counted likewise. A percentage is null where the mean size is within the margin. Agreement between methods doesn't show that they're right.", "quantities": [{"quantity": "the wurtzite phase's static permittivity along c", "methods_and_checks": ["DFT, for one domain at 0 K, from structures that the learned potential PET-MAD proposed. Each functional has its own relaxations. Against measurements, the static permittivity of stress-free cells in r²SCAN+rVV10 had errors of +0 to +1% (2 values) in GaN."], "members": [{"member": "n = 0 (Ga48N48)", "r²SCAN+rVV10": 10.54, "r²SCAN": 10.63, "PBEsol": 11.19, "LDA": 10.7, "HSE06": 10.28}, {"member": "n = 8 (Ga40Sc8N48)", "r²SCAN+rVV10": 11.63, "r²SCAN": 11.71, "PBEsol": 12.31, "LDA": 11.88, "HSE06": 11.32}, {"member": "n = 12 (Ga36Sc12N48)", "r²SCAN+rVV10": 12.38, "r²SCAN": 12.45, "PBEsol": 13.08, "LDA": 12.68, "HSE06": 12.02}, {"member": "n = 16 (Ga32Sc16N48)", "r²SCAN+rVV10": 13.29, "r²SCAN": 13.32, "PBEsol": 14.05, "LDA": 13.71, "HSE06": 12.84}, {"member": "n = 20 (Ga28Sc20N48)", "r²SCAN+rVV10": 14.23, "r²SCAN": 14.17, "PBEsol": 15.05, "LDA": 14.81, "HSE06": 13.63}, {"member": "n = 24 (Ga24Sc24N48)", "r²SCAN+rVV10": 16.0, "r²SCAN": 15.58, "PBEsol": 17.02, "LDA": 17.53, "HSE06": 14.89}], "agreement": {"margin": 0.05, "all methods": {"on_each_member's_sign": {"agree": 6, "disagree": 0}, "on_each_pair's_order": {"agree": 15, "disagree": 0}}, "r²SCAN against r²SCAN+rVV10": {"on_each_member's_sign": {"agree": 6, "disagree": 0}, "on_each_pair's_order": {"agree": 15, "disagree": 0}, "mean_difference": -0.035, "mean_absolute_difference_as_percent_of_the_mean_size": 1.0, "mean_absolute_difference_in_changes_between_members_as_percent_of_their_mean_size": 8.4}, "PBEsol against r²SCAN+rVV10": {"on_each_member's_sign": {"agree": 6, "disagree": 0}, "on_each_pair's_order": {"agree": 15, "disagree": 0}, "mean_difference": 0.772, "mean_absolute_difference_as_percent_of_the_mean_size": 5.9, "mean_absolute_difference_in_changes_between_members_as_percent_of_their_mean_size": 6.5}, "LDA against r²SCAN+rVV10": {"on_each_member's_sign": {"agree": 6, "disagree": 0}, "on_each_pair's_order": {"agree": 15, "disagree": 0}, "mean_difference": 0.54, "mean_absolute_difference_as_percent_of_the_mean_size": 4.2, "mean_absolute_difference_in_changes_between_members_as_percent_of_their_mean_size": 22.1}, "HSE06 against r²SCAN+rVV10": {"on_each_member's_sign": {"agree": 6, "disagree": 0}, "on_each_pair's_order": {"agree": 15, "disagree": 0}, "mean_difference": -0.515, "mean_absolute_difference_as_percent_of_the_mean_size": 4.0, "mean_absolute_difference_in_changes_between_members_as_percent_of_their_mean_size": 14.5}}}, {"quantity": "the wurtzite phase's e33, in C/m²", "methods_and_checks": ["DFT, for one domain at 0 K, from structures that the learned potential PET-MAD proposed. Each functional has its own relaxations. This quantity wasn't checked against measurements in GaN."], "members": [{"member": "n = 0 (Ga48N48)", "r²SCAN+rVV10": 0.79, "r²SCAN": 0.73, "PBEsol": 0.75, "LDA": 0.81, "HSE06": 0.77}, {"member": "n = 8 (Ga40Sc8N48)", "r²SCAN+rVV10": 1.17, "r²SCAN": 1.1, "PBEsol": 1.13, "LDA": 1.21, "HSE06": 1.14}, {"member": "n = 12 (Ga36Sc12N48)", "r²SCAN+rVV10": 1.48, "r²SCAN": 1.39, "PBEsol": 1.44, "LDA": 1.53, "HSE06": 1.42}, {"member": "n = 16 (Ga32Sc16N48)", "r²SCAN+rVV10": 1.84, "r²SCAN": 1.72, "PBEsol": 1.8, "LDA": 1.93, "HSE06": 1.74}, {"member": "n = 20 (Ga28Sc20N48)", "r²SCAN+rVV10": 2.19, "r²SCAN": 2.03, "PBEsol": 2.17, "LDA": 2.36, "HSE06": 2.03}, {"member": "n = 24 (Ga24Sc24N48)", "r²SCAN+rVV10": 2.9, "r²SCAN": 2.61, "PBEsol": 2.94, "LDA": 3.37, "HSE06": 2.56}], "agreement": {"margin": 0.015, "all methods": {"on_each_member's_sign": {"agree": 6, "disagree": 0}, "on_each_pair's_order": {"agree": 15, "disagree": 0}}, "r²SCAN against r²SCAN+rVV10": {"on_each_member's_sign": {"agree": 6, "disagree": 0}, "on_each_pair's_order": {"agree": 15, "disagree": 0}, "mean_difference": -0.132, "mean_absolute_difference_as_percent_of_the_mean_size": 7.6, "mean_absolute_difference_in_changes_between_members_as_percent_of_their_mean_size": 10.4}, "PBEsol against r²SCAN+rVV10": {"on_each_member's_sign": {"agree": 6, "disagree": 0}, "on_each_pair's_order": {"agree": 15, "disagree": 0}, "mean_difference": -0.0233, "mean_absolute_difference_as_percent_of_the_mean_size": 2.1, "mean_absolute_difference_in_changes_between_members_as_percent_of_their_mean_size": 3.3}, "LDA against r²SCAN+rVV10": {"on_each_member's_sign": {"agree": 6, "disagree": 0}, "on_each_pair's_order": {"agree": 15, "disagree": 0}, "mean_difference": 0.14, "mean_absolute_difference_as_percent_of_the_mean_size": 8.1, "mean_absolute_difference_in_changes_between_members_as_percent_of_their_mean_size": 19.2}, "HSE06 against r²SCAN+rVV10": {"on_each_member's_sign": {"agree": 6, "disagree": 0}, "on_each_pair's_order": {"agree": 15, "disagree": 0}, "mean_difference": -0.118, "mean_absolute_difference_as_percent_of_the_mean_size": 6.8, "mean_absolute_difference_in_changes_between_members_as_percent_of_their_mean_size": 14.5}}}, {"quantity": "the wurtzite phase's d33 with its plane clamped, in pm/V", "methods_and_checks": ["DFT, for one domain at 0 K, from structures that the learned potential PET-MAD proposed. Each functional has its own relaxations. This quantity wasn't checked against measurements in GaN."], "members": [{"member": "n = 0 (Ga48N48)", "r²SCAN+rVV10": 1.96, "r²SCAN": 1.82, "PBEsol": 1.96, "LDA": 1.98, "HSE06": 1.92}, {"member": "n = 8 (Ga40Sc8N48)", "r²SCAN+rVV10": 3.74, "r²SCAN": 3.52, "PBEsol": 3.79, "LDA": 3.83, "HSE06": 3.6}, {"member": "n = 12 (Ga36Sc12N48)", "r²SCAN+rVV10": 5.45, "r²SCAN": 5.13, "PBEsol": 5.58, "LDA": 5.65, "HSE06": 5.16}, {"member": "n = 16 (Ga32Sc16N48)", "r²SCAN+rVV10": 7.95, "r²SCAN": 7.39, "PBEsol": 8.22, "LDA": 8.45, "HSE06": 7.36}, {"member": "n = 20 (Ga28Sc20N48)", "r²SCAN+rVV10": 11.53, "r²SCAN": 10.4, "PBEsol": 11.98, "LDA": 12.85, "HSE06": 10.16}, {"member": "n = 24 (Ga24Sc24N48)", "note": "Its own record lists a doubt. The wurtzite phase's softest strain has a modulus of 46 GPa in r²SCAN+rVV10, 56 GPa in r²SCAN, 40 GPa in PBEsol, 31 GPa in LDA and 60 GPa in HSE06, so the constants d that involve it are uncertain.", "r²SCAN+rVV10": 20.52, "r²SCAN": 17.26, "PBEsol": 22.41, "LDA": 26.81, "HSE06": 16.38}], "agreement": {"margin": 0.05, "all methods": {"on_each_member's_sign": {"agree": 6, "disagree": 0}, "on_each_pair's_order": {"agree": 15, "disagree": 0}}, "r²SCAN against r²SCAN+rVV10": {"on_each_member's_sign": {"agree": 6, "disagree": 0}, "on_each_pair's_order": {"agree": 15, "disagree": 0}, "mean_difference": -0.938, "mean_absolute_difference_as_percent_of_the_mean_size": 11.0, "mean_absolute_difference_in_changes_between_members_as_percent_of_their_mean_size": 15.6}, "PBEsol against r²SCAN+rVV10": {"on_each_member's_sign": {"agree": 6, "disagree": 0}, "on_each_pair's_order": {"agree": 15, "disagree": 0}, "mean_difference": 0.465, "mean_absolute_difference_as_percent_of_the_mean_size": 5.5, "mean_absolute_difference_in_changes_between_members_as_percent_of_their_mean_size": 9.1}, "LDA against r²SCAN+rVV10": {"on_each_member's_sign": {"agree": 6, "disagree": 0}, "on_each_pair's_order": {"agree": 15, "disagree": 0}, "mean_difference": 1.4, "mean_absolute_difference_as_percent_of_the_mean_size": 16.5, "mean_absolute_difference_in_changes_between_members_as_percent_of_their_mean_size": 29.8}, "HSE06 against r²SCAN+rVV10": {"on_each_member's_sign": {"agree": 6, "disagree": 0}, "on_each_pair's_order": {"agree": 15, "disagree": 0}, "mean_difference": -1.09, "mean_absolute_difference_as_percent_of_the_mean_size": 12.8, "mean_absolute_difference_in_changes_between_members_as_percent_of_their_mean_size": 20.6}}}, {"quantity": "the wurtzite phase's thickness coupling kt², in %", "methods_and_checks": ["DFT, for one domain at 0 K, from structures that the learned potential PET-MAD proposed. Each functional has its own relaxations. This quantity wasn't checked against measurements in GaN."], "members": [{"member": "n = 0 (Ga48N48)", "r²SCAN+rVV10": 1.6, "r²SCAN": 1.4, "PBEsol": 1.5, "LDA": 1.7, "HSE06": 1.6}, {"member": "n = 8 (Ga40Sc8N48)", "r²SCAN+rVV10": 4.1, "r²SCAN": 3.6, "PBEsol": 3.8, "LDA": 4.2, "HSE06": 3.9}, {"member": "n = 12 (Ga36Sc12N48)", "r²SCAN+rVV10": 6.8, "r²SCAN": 6.1, "PBEsol": 6.5, "LDA": 7.2, "HSE06": 6.4}, {"member": "n = 16 (Ga32Sc16N48)", "r²SCAN+rVV10": 11.0, "r²SCAN": 9.7, "PBEsol": 10.6, "LDA": 11.8, "HSE06": 10.1}, {"member": "n = 20 (Ga28Sc20N48)", "r²SCAN+rVV10": 16.7, "r²SCAN": 14.4, "PBEsol": 16.3, "LDA": 18.8, "HSE06": 14.6}, {"member": "n = 24 (Ga24Sc24N48)", "r²SCAN+rVV10": 29.6, "r²SCAN": 24.6, "PBEsol": 30.4, "LDA": 36.8, "HSE06": 24.2}], "agreement": {"margin": 0.15, "all methods": {"on_each_member's_sign": {"agree": 6, "disagree": 0}, "on_each_pair's_order": {"agree": 15, "disagree": 0}}, "r²SCAN against r²SCAN+rVV10": {"on_each_member's_sign": {"agree": 6, "disagree": 0}, "on_each_pair's_order": {"agree": 15, "disagree": 0}, "mean_difference": -1.67, "mean_absolute_difference_as_percent_of_the_mean_size": 14.3, "mean_absolute_difference_in_changes_between_members_as_percent_of_their_mean_size": 16.5}, "PBEsol against r²SCAN+rVV10": {"on_each_member's_sign": {"agree": 6, "disagree": 0}, "on_each_pair's_order": {"agree": 15, "disagree": 0}, "mean_difference": -0.117, "mean_absolute_difference_as_percent_of_the_mean_size": 3.3, "mean_absolute_difference_in_changes_between_members_as_percent_of_their_mean_size": 3.8}, "LDA against r²SCAN+rVV10": {"on_each_member's_sign": {"agree": 6, "disagree": 0}, "on_each_pair's_order": {"agree": 15, "disagree": 0}, "mean_difference": 1.78, "mean_absolute_difference_as_percent_of_the_mean_size": 15.3, "mean_absolute_difference_in_changes_between_members_as_percent_of_their_mean_size": 23.0}, "HSE06 against r²SCAN+rVV10": {"on_each_member's_sign": {"agree": 6, "disagree": 0}, "on_each_pair's_order": {"agree": 15, "disagree": 0}, "mean_difference": -1.5, "mean_absolute_difference_as_percent_of_the_mean_size": 12.9, "mean_absolute_difference_in_changes_between_members_as_percent_of_their_mean_size": 18.2}}}, {"quantity": "the wurtzite phase's C33, in GPa", "methods_and_checks": ["DFT, for one domain at 0 K, from structures that the learned potential PET-MAD proposed. Each functional has its own relaxations. Against measurements, the stiffness of stress-free cells in r²SCAN+rVV10 had errors of −2 to +5% (5 values) in GaN."], "members": [{"member": "n = 0 (Ga48N48)", "r²SCAN+rVV10": 404.0, "r²SCAN": 399.0, "PBEsol": 382.0, "LDA": 409.0, "HSE06": 401.0}, {"member": "n = 8 (Ga40Sc8N48)", "r²SCAN+rVV10": 313.0, "r²SCAN": 312.0, "PBEsol": 297.0, "LDA": 315.0, "HSE06": 315.0}, {"member": "n = 12 (Ga36Sc12N48)", "r²SCAN+rVV10": 271.0, "r²SCAN": 271.0, "PBEsol": 258.0, "LDA": 271.0, "HSE06": 275.0}, {"member": "n = 16 (Ga32Sc16N48)", "r²SCAN+rVV10": 231.0, "r²SCAN": 233.0, "PBEsol": 219.0, "LDA": 228.0, "HSE06": 236.0}, {"member": "n = 20 (Ga28Sc20N48)", "r²SCAN+rVV10": 190.0, "r²SCAN": 196.0, "PBEsol": 181.0, "LDA": 183.0, "HSE06": 200.0}, {"member": "n = 24 (Ga24Sc24N48)", "r²SCAN+rVV10": 141.0, "r²SCAN": 151.0, "PBEsol": 131.0, "LDA": 126.0, "HSE06": 157.0}], "agreement": {"margin": 1.5, "all methods": {"on_each_member's_sign": {"agree": 6, "disagree": 0}, "on_each_pair's_order": {"agree": 15, "disagree": 0}}, "r²SCAN against r²SCAN+rVV10": {"on_each_member's_sign": {"agree": 6, "disagree": 0}, "on_each_pair's_order": {"agree": 15, "disagree": 0}, "mean_difference": 2.0, "mean_absolute_difference_as_percent_of_the_mean_size": 1.5, "mean_absolute_difference_in_changes_between_members_as_percent_of_their_mean_size": 5.7}, "PBEsol against r²SCAN+rVV10": {"on_each_member's_sign": {"agree": 6, "disagree": 0}, "on_each_pair's_order": {"agree": 15, "disagree": 0}, "mean_difference": -13.7, "mean_absolute_difference_as_percent_of_the_mean_size": 5.3, "mean_absolute_difference_in_changes_between_members_as_percent_of_their_mean_size": 4.9}, "LDA against r²SCAN+rVV10": {"on_each_member's_sign": {"agree": 6, "disagree": 0}, "on_each_pair's_order": {"agree": 15, "disagree": 0}, "mean_difference": -3.0, "mean_absolute_difference_as_percent_of_the_mean_size": 2.1, "mean_absolute_difference_in_changes_between_members_as_percent_of_their_mean_size": 7.5}, "HSE06 against r²SCAN+rVV10": {"on_each_member's_sign": {"agree": 6, "disagree": 0}, "on_each_pair's_order": {"agree": 15, "disagree": 0}, "mean_difference": 5.67, "mean_absolute_difference_as_percent_of_the_mean_size": 2.6, "mean_absolute_difference_in_changes_between_members_as_percent_of_their_mean_size": 7.0}}}]}